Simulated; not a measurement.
{"formula": "Al2TeSe2", "space_group": "I4_1md", "property": "point defect", "of": {"defect": "F on Se's site"}, "method": {"name": "HSE06 supercell at one k-point, with the atoms held where r²SCAN+rVV10 left them after a search in PBEsol, and corrected for its size", "program": "VASP 6.6.1, with our DFT code for the band gap and the permittivities, and pydefect 0.10.1 for the correction"}, "notes": ["Charges from +1 to −1 were calculated, in a supercell of 50 atoms whose images lie 10.7 Å apart. There, at one mean-value k-point, away from Γ, VASP relaxed twelve defect structures with PBEsol, and then, with r²SCAN+rVV10, the best at each charge that the defect held. A relaxation stops, often at its first step in the second functional, once it is predicted to gain under 4 meV more in the first or 8 meV in the second, and that gain is counted. One that runs out of steps may have up to 50 meV left. The size correction (after Kumagai and Oba) uses a static permittivity of 6.8 to 8.1 by axis.", "Only the nearest neighbours are listed, so longer bonds may be left out.", "The remaining notes are on the crystal's structure and ground state.", "The gap in r²SCAN+rVV10 is typically 20 to 30% too narrow, by our tests.", "With spin–orbit coupling a gap in r²SCAN+rVV10 is usually too narrow, so it needn't be nearer the real one than the gap without."], "caution": "Some of these results are doubtful; see the notes after them.", "values": {"host_band_gap_eV": 3.29, "stable_charges": [1, -1], "transition_levels": [{"charges": "+1/-1", "above_valence_band_eV": 1.86, "below_conduction_band_eV": 1.43}]}, "structure": {"cell": {"a": 7.27, "c": 10.669}, "sites": [["Al", "8b", 0, 0.2213, 0], ["Te", "4a", 0, 0, 0.6017], ["Se", "8b", 0, 0.25, 0.2249]], "relaxed_in": "r²SCAN+rVV10", "starting_structure": "a calculated one, made by putting other elements into a structure from the Materials Project or the Crystallography Open Database and relaxing it with the learned potential PET-OMat"}, "ground_state": {"method": "r²SCAN+rVV10", "program": "our DFT code", "energy_above_hull_meV_per_atom": 0, "magnetic_order": "none"}, "notes_on_the_results": {"notes": ["VASP then ran HSE06 on three of the defect's structures and on the perfect cell, with the atoms held. Those are the states that were stable in r²SCAN or might become so, and the hybrid hasn't tested any other charge. The valence-band top is the perfect cell's highest level, moved by r²SCAN's step from its k-point to the true top, and the gap of 3.3 eV is HSE06's by our DFT code. These values leave out spin–orbit coupling, which narrows the ground state's gap by 0.12 eV.", "As the Fermi level rises through the gap, the defect's charge goes from +1 to −1. (+1/−1) lies 1.86 eV above the valence-band top and 1.43 eV below the conduction-band bottom. It takes more than one electron at once (negative U), and there the charge 0 lies 0.39 eV higher.", "Counting from the valence-band top, the study from r²SCAN+rVV10's energies, in the same gap, has (+1/−1) at 1.83 eV.", "At a charge of +1, it has 2 Al at 1.84 Å, where Se had 3 Al at 2.41 to 2.44 Å (of which 1 Al is now 3.90 Å away), and lies 1.0 Å off the site, and one Al atom has moved 1.3 Å away from the defect's site. At a charge of −1, it has 2 Al at 1.77 to 1.97 Å, where Se had 3 Al at 2.41 to 2.44 Å (of which 1 Al is now 3.08 Å away), and lies 1.4 Å off the site.", "HSE06 often makes so wide a gap too narrow, by a few tenths of an eV or, in the widest, by over 2 eV, so levels may lie further from one edge or both than is given, and one just inside the true gap may be missed."], "on_the_method": {"known_error": "Twenty donors' levels were 0.13 eV from measured ones on average, but the eight deeper than 0.1 eV were 0.3 off and the worst 1.2."}}, "run_times": {"this_property": ["Our DFT code, r²SCAN single point, 2 runs (10 atoms): 10 s (75 k-points) and 13 s (5×5×5 k-mesh) on 4 vCPUs (AMD EPYC).", "Our DFT code, r²SCAN single point with band energies, 2 runs (10 atoms, 75 k-points): 21 s (bands at 43 k-points) and 21 s (bands at 28 k-points) on 4 vCPUs (AMD EPYC).", "Our DFT code, HSE06 single point with band energies (10 atoms, 75 k-points, bands at 2 k-points): 1.7 min on 16 vCPUs (Intel Xeon).", "Our DFT code, r²SCAN single point with band energies (10 atoms, 75 k-points, bands at 4 k-points): 13 s on 4 vCPUs (Intel Xeon).", "Our DFT code, r²SCAN DFPT Γ-point phonons, permittivity and Born charges with their ground state (10 atoms, 75 k-points, further k-points of its own for the field's response): 65 s on 16 vCPUs (Intel Xeon).", "pydefect, finite-size charge corrections, 12 runs: 1 to 3 s each on 4 vCPUs (AMD EPYC), summing to 22 s.", "Its runs, timed or not, include those on the perfect crystal, and the semilocal search for the defect's structures."]}}